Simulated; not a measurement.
{"formula": "Ba2YOsO6", "space_group": "Fm-3m", "property": "dielectric response", "method": {"name": "r²SCAN finite displacements for the vibrations and the Born charges, by forces and Berry phases, and HSE06 perturbation theory for the electronic permittivity, at 0 K, in its magnetic order and averaged over that order's domains", "program": "dft", "known_error": "In our tests of this method on magnetic insulators in which HSE06 gave a value, most of them with a U, the electronic permittivity was typically 5% from the measured one (12 crystals, whose mean errors reached 10%), and the static one typically 7% (15, many measured at room temperature, whose mean errors reached 21%), but no tested crystal had a moment on a 4d or 5d metal."}, "notes": ["Perturbation theory here doesn't take r²SCAN with spin, so the electronic permittivity is HSE06's, on the same structure.", "The indices and the reflectance, at normal incidence, hold well below the gap and above the vibrations, and the polarisability is by Clausius and Mossotti's relation.", "Tensors have x along a and y in the plane of a and b, and a Born tensor is that of the atom at its site's listed position, with a row for each direction of the field.", "The listed frequencies are harmonic, at Γ and transverse, with each degenerate set given once. Stability away from Γ wasn't calculated.", "The values leave out spin–orbit coupling.", "The remaining notes are on the crystal's structure and ground state.", "The magnetic orders were compared without spin–orbit coupling, which is strong on Os, and can change which is lowest.", "r²SCAN can choose the wrong magnetic order, or give one to a crystal that really has none."], "caution": "Some of these results are doubtful; see the notes after them.", "values": {"static_permittivity": 22.1, "electronic_permittivity": 4.74, "ionic_permittivity": 17.4, "refractive_index": 2.18, "principal_refractive_indices": [2.177, 2.177, 2.177], "birefringence": 0.0, "reflectance_below_the_gap": 0.137, "electronic_polarisability_Å3_per_formula_unit": 19.4, "static_permittivity_tensor": [[22.1, 0, 0], [0, 22.1, 0], [0, 0, 22.1]], "electronic_permittivity_tensor": [[4.74, 0, 0], [0, 4.74, 0], [0, 0, 4.74]], "born_charges_e": [{"site": "Ba", "mean": 2.74}, {"site": "Y", "mean": 5.18}, {"site": "Os", "mean": 5.54}, {"site": "O", "mean": -2.7, "tensor": [[-4.55, 0, 0], [0, -1.77, 0], [0, 0, -1.77]]}], "infrared_active_frequencies_cm-1": [106, 233, 318, 560], "permittivity_that_each_adds": [8.08, 4.02, 3.0, 2.27], "other_optical_frequencies_cm-1": [66, 102, 266, 356, 616, 797], "highest_polar_longitudinal_frequency_cm-1": 724}, "structure": {"cell": {"a": 8.372}, "sites": [["Ba", "8c", 0.25, 0.25, 0.25], ["Y", "4a", 0, 0, 0], ["Os", "4b", 0.5, 0.5, 0.5], ["O", "24e", 0.2653, 0, 0]], "relaxed_in": "r²SCAN", "starting_structure": "a calculated one from the Materials Project"}, "ground_state": {"method": "r²SCAN", "program": "dft", "energy_above_hull_meV_per_atom": 0, "magnetic_order": "antiferromagnetic"}, "notes_on_the_results": {"notes": ["Of the 17.4 that the ions add to the mean permittivity, 8.08 comes from the vibration at 106 cm⁻¹ (kinetic energy 57% Ba, 24% Os and 14% O), 4.02 from that at 233 cm⁻¹ (79% Y and 13% O) and 3.00 from that at 318 cm⁻¹ (63% O and 35% Os). The polar vibrations' mean frequency, weighted by what each adds and taken over inverse squares, is 144 cm⁻¹.", "The lowest optical vibration's kinetic energy is 100% O, and the highest one's 100% O.", "Where the gap without exact exchange is narrow or closed, as it is here, HSE06's electronic permittivity can be far off.", "Whether it has a gap depends on its magnetic state, since it is a metal in at least one other that was tried.", "The structure's symmetry forbids piezoelectricity.", "For comparison, the crystal was relaxed again and calculated wholly in PBEsol, with a U of 2.5 eV on Os. Its volume there is 1.8% smaller. Its gap on the k-mesh is then 0.66 eV. That gives a mean electronic permittivity of 6.08 and a static one of 25.4, with the lowest vibration at 23 cm⁻¹. That relaxation, and any run in PBEsol with phonons or Berry phases, count in this record's times, but not in its values.", "The remaining notes are on the crystal's structure and ground state.", "Without a U, the gap in r²SCAN of a compound with moments on an open d shell can be several times too narrow."]}, "run_times": {"this_property": ["r²SCAN finite-difference Γ-point phonons with their ground state (20 atoms, 72 k-points, spin-polarised): 2.0 min on 16 vCPUs (AMD EPYC).", "r²SCAN single point with Berry-phase polarisation, 13 runs (20 atoms, 245 k-points, spin-polarised): 9 to 62 s each on 16 vCPUs (AMD EPYC), summing to 5.7 min.", "HSE06 single point (20 atoms, 36 k-points, spin-polarised): 27 s on 16 vCPUs (AMD EPYC).", "HSE06 DFPT permittivity and Born charges with their ground state (20 atoms, 36 k-points, further k-points of its own for the field's response, spin-polarised): 3.5 min on 32 vCPUs (AMD EPYC).", "PBEsol+U single point, 2 runs (20 atoms, spin-polarised): 12 s (36 k-points) and 19 s (150 k-points) on 4 vCPUs (AMD EPYC).", "PBEsol+U single point (20 atoms, 256 k-points, spin-polarised): 10 s on 16 vCPUs (AMD EPYC).", "PBEsol+U relaxation (20 atoms, 64 k-points, spin-polarised, 5 steps): 13 s on 16 vCPUs (AMD EPYC).", "PBEsol+U single point with band energies, 2 runs (20 atoms, 150 k-points, spin-polarised): 13 s (bands at 12 k-points) and 21 s (bands at 68 k-points) on 16 vCPUs (AMD EPYC).", "PBEsol+U DFPT Γ-point phonons, permittivity and Born charges with their ground state (20 atoms, 72 k-points, further k-points of its own for the field's response, spin-polarised): 2.4 min on 16 vCPUs (AMD EPYC).", "Together these used 5.0 vCPU-hours."]}}